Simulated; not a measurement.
{"formula": "MgNi2Sb", "space_group": "Fm-3m", "property": "phonon-limited electrical resistivity", "method": {"name": "Harmonic phonons and their coupling to the electrons by linear response in PBEsol, with spin–orbit coupling, and then the Boltzmann equation, whose result our own script scales to the converged plasma energy", "program": "dft", "known_error": "In our tests on 16 heavy metals it gave 0.6 to 1.3 times the measured resistivities, and typically 0.85 times."}, "notes": ["The mesh of phonons stands for a supercell 13 Å wide. The electrons' smearing of 0.4 eV, with which the phonons were calculated, can hide a weak charge-density wave. For the sums over the Fermi surface, the phonons and their coupling were interpolated onto a much denser mesh.", "The wire is a square one along an edge of the cubic cell, whose walls scatter every electron diffusely. Wires in other directions may differ: in our two tests on cubic metals, they gave up to 7% more in NiAl, and about twice as much in ReO₃.", "In our tests on 19 superconductors, which were without spin–orbit coupling, λ in PBEsol missed the value inferred from experiment by a factor of 1.4 on average.", "It's in PBEsol since we don't run r²SCAN's linear response with spin–orbit coupling."], "caution": "Some of these results are doubtful; see the notes after them.", "structure": {"cell": {"a": 6.111}, "sites": [["Mg", "4a", 0, 0, 0], ["Ni", "8c", 0.25, 0.25, 0.25], ["Sb", "4b", 0.5, 0.5, 0.5]], "relaxed_in": "r²SCAN", "starting_structure": "a measured one from the Crystallography Open Database"}, "values": {"resistivity_300K_microohm_cm": 20, "resistivity_rise_300K_percent_per_K": 0.34, "resistivity_77K_microohm_cm": 4.2, "resistivity_of_8nm_wire_along_best_of_three_axes_300K_microohm_cm": 37, "current_weighted_mean_free_path_300K_nm": 6.6, "drude_lifetime_300K_fs": 7.8, "electronic_thermal_conductivity_by_wiedemann_franz_300K_W_per_m_K": 37, "plasma_energy_eV": 5.6, "root_mean_square_fermi_speed_1e6_m_per_s": 0.64, "states_of_both_spins_at_fermi_level_per_eV_per_atom": 0.42, "electron_phonon_coupling_lambda": 0.54, "transport_electron_phonon_coupling": 0.62, "phonon_energy_below_which_half_of_the_transport_coupling_lies_meV": 8.7, "phonon_energy_below_which_half_of_the_resistivity_at_77K_lies_meV": 8.2}, "ground_state": {"method": "r²SCAN", "program": "dft", "energy_above_hull_meV_per_atom": 127, "magnetic_order": "none"}, "notes_on_the_results": {"notes": ["The values aren't for the structure given, but for the one to which it relaxes again in PBEsol without spin–orbit coupling, where its volume is 0.8% smaller.", "In μΩ cm, the resistivity is 1207 times the transport coupling, λ_tr, over the square of the plasma energy in eV, times 0.98 for how fully 300 K excites the phonons, and times 0.85 for the rest: the current favours the states that scatter least, and the bands change within kT of the Fermi level. The rise with temperature and the value at 77 K are by Ziman's formula, which at 77 K lay 10 to 80% above the full Boltzmann equation in our tests.", "The mean free path isn't scaled to the converged plasma energy, and its convergence with the mesh for the Fermi surface wasn't checked. With an eighth of the points on the mesh for the Fermi surface, the resistivity comes out 4% lower, and the wire's differs by 1%. The full mesh's density of states is within 3% of the converged one. The phonons' own mesh wasn't refined. The phonons were calculated directly at none of the wavevectors that would double the primitive cell, so an instability there could be missed.", "The remaining notes are on the crystal's structure and ground state.", "Learned potentials relaxed some other structures of this formula and put them higher, and DFT didn't calculate them, so one may still be lower."]}, "run_times": {"this_property": ["PBEsol single point (4 atoms, 6×6×6 k-mesh): 4 s on 4 vCPUs (AMD EPYC).", "PBEsol relaxation, 2 runs (4 atoms): 7 s (9×9×9 k-mesh, 5 steps) and 13 s (16×16×16 k-mesh, 4 steps) on 4 vCPUs (AMD EPYC).", "PBEsol+SOC DFPT electron–phonon coupling with its ground state, Boltzmann resistivity and Eliashberg equations (4 atoms, 9×9×9 k-mesh, 3×3×3 q-mesh, 22×22×22 fine k- and q-mesh): 17 min on 60 vCPUs (Intel Xeon).", "Together these used 17 vCPU-hours."]}}